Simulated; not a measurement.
{"formula": "Ba3CuPtO6", "space_group": "C2/c", "property": "band gap and magnetic moments under pressure", "method": {"name": "r²SCAN, from cells of slightly less and more volume with the shape and atoms relaxed, at 0 K", "program": "dft", "known_error": "In our tests of r²SCAN on nine mostly stiff crystals without moments, the gap's dE/d ln V was on average 1.0 eV from the measured one and its dE/dP 7 meV per GPa, though a soft crystal's error per GPa can be many times that, and those tests say nothing of a magnet's slopes."}, "notes": ["The slopes leave out spin–orbit coupling, which can change them.", "The remaining notes are on the crystal's structure and ground state.", "r²SCAN can choose the wrong magnetic order, or give one to a crystal that really has none."], "caution": "Some of these results are doubtful; see the notes after them.", "values": {"gap_slope_with_pressure_meV_per_GPa": 0.1, "gap_slope_with_log_volume_eV": -0.01, "least_direct_gap_slope_with_log_volume_eV": -0.33, "log_moment_slope_with_log_volume": 0.13, "hydrostatic_bulk_modulus_GPa": 98.6}, "structure": {"cell": {"a": 9.676, "b": 10.235, "c": 6.987, "beta": 93.34}, "sites": [["Ba", "4e", 0, 0.1, 0.25], ["Ba", "8f", 0.1822, 0.4246, 0.3781], ["Cu", "4e", 0, 0.6967, 0.25], ["Pt", "4c", 0.25, 0.25, 0], ["O", "8f", 0.0586, 0.3301, 0.0255], ["O", "8f", 0.1495, 0.0791, 0.9257], ["O", "8f", 0.2041, 0.312, 0.7251]], "relaxed_in": "r²SCAN", "starting_structure": "a guess, made by putting other elements into another crystal's structure, and relaxing or resizing it with learned potentials"}, "ground_state": {"method": "r²SCAN", "program": "dft", "energy_above_hull_meV_per_atom": 0, "band_gap_eV": 1.34, "band_gap_with_spin_orbit_eV": 1.28, "magnetic_order": "antiferromagnetic"}, "notes_on_the_results": {"notes": ["With 2% less and more volume (steps of 0.02 in ln V), and the shape and atoms relaxed, in the same magnetic order, the pressure changes by +2.06 and −1.88 GPa, which is a bulk modulus of 98.6 GPa. Each 1% of volume changes a by 0.33%, b by 0.38% and c by 0.28%, and the angles too.", "The r²SCAN gap changes by +1 meV when squeezed and by +1 meV when stretched, so dE/d ln V is −0.01 eV and dE/dP is 0.1 meV per GPa. The two sides differ, so that slope is rough.", "The least direct gap changes by +8 meV when squeezed and by −5 meV when stretched, so its dE/d ln V is −0.33 eV and its dE/dP is 3.4 meV per GPa.", "The integral of the spin density's size, which is 0.11 μB per atom, changes by −0.26% when squeezed and by +0.25% when stretched, so d ln m/d ln V is 0.13.", "A slope of under 1 eV in the volume is within the method's error, so even its sign is unsure.", "The remaining notes are on the crystal's structure and ground state.", "Without a U, the gap in r²SCAN of a compound with moments on an open d shell can be several times too narrow."]}, "run_times": {"this_property": ["r²SCAN relaxation in a fixed cell, 7 runs (22 atoms, 120 k-points, spin-polarised): from 61 s (3 steps) to 1.9 min (5 steps) on 16 vCPUs (AMD EPYC), summing to 9.8 min.", "r²SCAN single point with band energies, 3 runs (22 atoms, 120 k-points, bands at 51 k-points, spin-polarised): 47 to 54 s each on 16 vCPUs (AMD EPYC), summing to 2.6 min.", "Together these used 3.3 vCPU-hours."]}}